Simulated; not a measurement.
{"formula": "Zr4Rh7Ga6", "space_group": "Im-3m", "property": "optical response and colour of a metal", "method": {"name": "r²SCAN", "program": "dft", "known_error": "In our tests on 21 metals, its reflectance near 633 nm missed the measured one by 4 percentage points in the median, but by 19 to 28 in copper, TiN and AuAl₂, and in an earlier test by 38 in VN."}, "notes": ["The spectrum is that of independent particles, without local fields or spin–orbit coupling. The free electrons' damping isn't calculated, but taken as 0.1 eV. The transitions between bands are smeared by 0.1 eV, and their lifetimes, which would smooth peaks and dips, are left out.", "A reflectance is a flat surface's at normal incidence, and the colour is that of its mirror reflection in daylight. They and ε are means over polarisations. The film is free-standing and has that mean ε, and the sunlight is AM1.5G. The sphere is far smaller than the wavelength, and a value for a range is a mean over photon energy.", "The lowest plasmon is taken as the first energy at which ε₁ rises through zero with an ε₂ under 2, or under 5 if that zero is sharp. The strongest peak of energy loss can lie far higher. Over 8 eV ε₁ often grazes zero, so the plasmon can be many eV wide, and another zero could have counted. Its energy hasn't been tested against measurement."], "values": {"unscreened_plasma_energy_of_free_electrons_eV": 3.08, "lowest_plasmon_eV": 15.21, "interband_onset_eV": null, "reflectance_percent": {"450 nm": 55, "550 nm": 60, "633 nm": 53, "650 nm": 53}, "permittivity_at_633_nm": {"ε1": 11, "ε2": 25}, "interband_ε2": {"0.5 eV": 44, "0.75 eV": 23, "1 eV": 24, "1.25 eV": 23, "1.5 eV": 29, "2 eV": 25, "3 eV": 15, "5 eV": 9.9}, "colour_CIELAB": {"L*": 81, "a*": -7, "b*": 2, "C*": 7}, "sunlight_absorbed_by_an_opaque_piece_percent": 44, "daylight_through_a_10_nm_film_percent": 14, "absorption_of_a_small_sphere_in_water_um2_per_um3": {"400 to 700 nm": 12, "700 to 1350 nm": 4.0}, "mean_interband_ε2_from_800_to_2500_nm": 27}, "structure": {"cell": {"a": 8.161}, "sites": [["Zr", "8c", 0.25, 0.25, 0.25], ["Rh", "2a", 0, 0, 0], ["Rh", "12d", 0.25, 0, 0.5], ["Ga", "12e", 0.3121, 0, 0]], "relaxed_in": "r²SCAN", "starting_structure": "a calculated one from the Alexandria database"}, "ground_state": {"method": "r²SCAN", "program": "dft", "energy_above_hull_meV_per_atom": 60, "magnetic_order": "none"}, "notes_on_the_results": {"notes": ["The mean ε₁ first rises through zero at 0.78 eV, but with an ε₂ of 25 that is too damped to count as a plasmon. The lowest zero that is sharp, or has little loss, is the plasmon at 15.21 eV.", "Up to 8 eV, the mean ε₂ of the transitions between bands has a local peak of 34 at 2.2 eV. It is already over 1 at 0.3 eV, the lowest energy that is looked at, so no onset is given. A clear window, in which it stays under 1 just above the plasmon, is looked for only where the plasmon lies under 5 eV.", "The absorption of a small sphere of it in water has no strong, clear peak between 0.5 and 5 eV, but rises to 54 μm² per μm³ by 5 eV. The sphere's plasmon needs ε₁ near −3.5 and a small ε₂."]}, "run_times": {"this_property": ["r²SCAN single point with independent-particle optics (17 atoms, 6×6×6 k-mesh, 261 bands, k·p interpolation between the k-points): 2.8 min on 4 vCPUs (Intel Xeon)."]}}